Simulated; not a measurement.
{"formula": "Ru2As3P", "space_group": "Pm", "property": "spin–orbit splittings at the band edges", "method": {"name": "r²SCAN with spin–orbit coupling", "program": "dft", "known_error": "In our tests on 11 semiconductors with no atom heavier than tellurium, r²SCAN's split-off energies were typically 5% under the measured ones (in Carrier and Wei, arXiv:cond-mat/0403409), while its gaps are usually too narrow, and its spin splittings have had only one test against measurement (Sakano et al., arXiv:1205.3005)."}, "notes": ["The bands, and so the gap, were made self-consistent with spin–orbit coupling, with no atom moved.", "Coordinates of k are in the reciprocal axes of the conventional cell."], "caution": "The crystal's structure or ground state is in some doubt; see the notes after the results.", "structure": {"cell": {"a": 5.358, "b": 2.974, "c": 6.131, "beta": 90.84}, "sites": [["Ru", "1a", 0, 0, 0], ["Ru", "1b", 0.482, 0.5, 0.4851], ["As", "1a", 0.1577, 0, 0.6285], ["As", "1a", 0.8163, 0, 0.3608], ["As", "1b", 0.6494, 0.5, 0.8681], ["P", "1b", 0.3142, 0.5, 0.1279]], "relaxed_in": "r²SCAN", "starting_structure": "a calculated one from the Open Quantum Materials Database"}, "values": {"r²SCAN_gap_without_the_coupling_eV": 0.47, "r²SCAN_gap_with_the_coupling_eV": 0.47, "valence_top_at": "near k = (0.5, 0.15, −0.5)", "conduction_bottom_at": "near k = (0, 0.24, 0)", "valence_spin_splitting_meV": 6, "conduction_spin_splitting_meV": 22}, "ground_state": {"method": "r²SCAN", "program": "dft", "energy_above_hull_meV_per_atom": 12, "magnetic_order": "none"}, "notes_on_the_results": {"notes": ["Without the coupling, neither edge is a threefold level that lies clear of the other bands, so no split-off energy is given.", "Spins at the valence edge: the band's two branches lie 5.6 meV apart. The edge is a valley away from the k-points at which time reversal makes them meet, so it has no linear coefficient. Of such points the band comes nearest to the edge at the zone-boundary point k = (0, 0.5, 0.5), 105 meV lower, near which its branches part by 2αk, with α of 0.07 eV Å roughly along [1 0 −3] and next to nothing across it.", "Spins at the conduction edge: the band's two branches lie 22 meV apart, with their spins along [2 0 3]. The edge is a valley away from the k-points at which time reversal makes them meet, so it has no linear coefficient.", "The remaining notes are on the crystal's structure and ground state.", "In r²SCAN, a gap as narrow as this crystal's is often half the real one, or less."]}, "run_times": {"this_property": ["r²SCAN+SOC single point with band energies (6 atoms, 150 k-points, with a search for the band edges over many further k-points): 26 s on 16 vCPUs (AMD EPYC)."]}}